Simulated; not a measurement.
{"formula": "C12H18CdN2O6", "space_group": "C2/c", "property": "spin–orbit splittings at the band edges", "method": {"name": "r²SCAN with spin–orbit coupling", "program": "dft", "known_error": "In our tests on 11 semiconductors with no atom heavier than tellurium, r²SCAN's split-off energies were typically 5% under the measured ones (in Carrier and Wei, arXiv:cond-mat/0403409), while its gaps are usually too narrow, and its spin splittings have had only one test against measurement (Sakano et al., arXiv:1205.3005)."}, "notes": ["The bands, and so the gap, were made self-consistent with spin–orbit coupling, with no atom moved.", "The crystal has an inversion, which with time reversal keeps every level twofold, so no band's spins are split.", "Coordinates of k are in the reciprocal axes of the conventional cell.", "The remaining notes are on the crystal's structure and ground state.", "The gap in r²SCAN+rVV10 is typically 20 to 30% too narrow, by our tests."], "caution": "The crystal's structure or ground state is in some doubt; see the notes after the results.", "structure": {"cell": {"a": 10.963, "b": 13.741, "c": 9.678, "beta": 115.29}, "sites": [["N", "8f", 0.055, 0.1794, 0.4008], ["H", "8f", 0.0426, 0.5105, 0.3921], ["H", "8f", 0.0548, 0.3486, 0.5244], ["H", "8f", 0.1091, 0.4442, 0.1905], ["H", "8f", 0.1086, 0.2352, 0.8728], ["H", "8f", 0.1228, 0.1099, 0.5848], ["H", "8f", 0.1798, 0.3661, 0.4609], ["H", "8f", 0.137, 0.387, 0.7659], ["H", "8f", 0.154, 0.322, 0.021], ["H", "8f", 0.2232, 0.1824, 0.2098], ["Cd", "4e", 0, 0.0376, 0.25], ["C", "8f", 0.0034, 0.4448, 0.173], ["C", "8f", 0.0327, 0.2632, 0.3345], ["C", "8f", 0.0707, 0.3568, 0.4212], ["C", "8f", 0.1842, 0.0624, 0.0569], ["C", "8f", 0.1908, 0.2816, 0.9489], ["C", "8f", 0.2277, 0.3537, 0.8538], ["O", "8f", 0.1157, 0.1811, 0.5566], ["O", "8f", 0.1416, 0.0034, 0.1279], ["O", "8f", 0.1622, 0.0529, 0.9193]], "relaxed_in": "r²SCAN+rVV10", "starting_structure": "a measured one from the Crystallography Open Database"}, "values": {"r²SCAN_gap_without_the_coupling_eV": 3.03, "r²SCAN_gap_with_the_coupling_eV": 3.03, "valence_top_at": "near k = (0.36, 0.08, −0.31)", "conduction_bottom_at": "zone-boundary point k = (0, 1, 0)", "valence_spin_splitting_meV": 0, "valence_spin_splitting_coefficient_α_eV_Å": 0, "conduction_spin_splitting_meV": 0, "conduction_spin_splitting_coefficient_α_eV_Å": 0}, "ground_state": {"method": "r²SCAN+rVV10", "program": "dft", "energy_above_hull_meV_per_atom": 200, "magnetic_order": "none"}, "notes_on_the_results": {"notes": ["Without the coupling, neither edge is a threefold level that lies clear of the other bands, so no split-off energy is given.", "The remaining notes are on the crystal's structure and ground state.", "Its volume ends 6% smaller than in the measured structure from which it began."]}, "run_times": {"this_property": ["r²SCAN single point, 2 runs (78 atoms): 9 s (16 k-points) and 21 s (84 k-points) on 16 vCPUs (AMD EPYC).", "r²SCAN single point with band energies, 2 runs (78 atoms, 16 k-points): 18 s (bands at 39 k-points) and 23 s (bands at 58 k-points) on 16 vCPUs (AMD EPYC).", "r²SCAN+SOC single point with band energies (78 atoms, 16 k-points, with a search for the band edges over many further k-points): 36 s on 16 vCPUs (AMD EPYC).", "Together these used 29 vCPU-minutes."]}}